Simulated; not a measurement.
{"formula": "TlTmTe2", "space_group": "R-3m", "property": "Raman spectrum", "method": {"name": "harmonic modes at Γ, from force constants by displacements in r²SCAN+rVV10, and Born charges and Raman tensors by perturbation theory in r²SCAN, with Placzek's formula for a powder's areas at 532 nm and 300 K, off resonance", "program": "Our DFT code, with our own scripts for the modes, their symmetries and their areas", "known_error": "In our tests on 40 insulators, half of 110 measured Raman lines were met within 1.4%, and nine in ten within 7%; the line of largest area was the one that is measured strongest in 8 of 10 crystals (whose spectra we took from memory), and no efficiency was set against a measured one."}, "notes": ["Strongest means of largest area. Widths aren't calculated, and a narrow line may stand taller.", "The vibrations are calculated without spin–orbit coupling, which can shift them with such heavy atoms.", "Our tests of these vibrations against measurement had no crystal with a partly filled 4f shell in the core.", "The remaining notes are on the crystal's structure and ground state.", "Tm is calculated as trivalent, with its 4f electrons held in the core, so their moment and levels are left out. Its PAW file is pslibrary's, regenerated with an added f projector that was set by agreement with VASP.", "Tm's empty 4f level may really lie below the conduction band, and narrow the gap.", "Without spin–orbit coupling, a narrow gap in r²SCAN+rVV10 of a compound of Sb, Te, Hg or Tl can be too wide as well as too narrow.", "With spin–orbit coupling a gap in r²SCAN+rVV10 is usually too narrow, so it needn't be nearer the real one than the gap without.", "The ground state's values with spin–orbit coupling are our DFT code's without it, plus the changes that VASP finds in r²SCAN, since our DFT code can't add it with our PAW files that hold 4f electrons in the core."], "caution": "Some of these results are doubtful; see the notes after them.", "values": {"lines_allowed_by_symmetry": 2, "strongest_line_cm-1": 122, "strongest_line_percent_of_area": 73, "strongest_line_efficiency_1e-9_per_cm_per_sr": 1400, "total_efficiency_1e-9_per_cm_per_sr": 1900, "lines": [{"frequency_cm-1": 98, "symmetry": "Eg", "area_percent_of_strongest": 37, "kinetic_energy_and_motion": "Te 100%"}, {"frequency_cm-1": 122, "symmetry": "A1g", "area_percent_of_strongest": 100, "kinetic_energy_and_motion": "Te 100%"}], "optical_modes_by_where_symmetry_allows_them": {"Raman": "A1g + Eg", "infrared": "2A2u + 2Eu"}, "mean_electronic_permittivity": 8.95}, "structure": {"cell": {"a": 4.355, "c": 24.28}, "sites": [["Tl", "3a", 0, 0, 0], ["Tm", "3b", 0, 0, 0.5], ["Te", "6c", 0, 0, 0.2373]], "relaxed_in": "r²SCAN+rVV10", "starting_structure": "a calculated one from the Materials Project"}, "ground_state": {"method": "r²SCAN+rVV10", "program": "our DFT code", "energy_above_hull_meV_per_atom": 0, "magnetic_order_without_4f_moments": "none"}, "notes_on_the_results": {"notes": ["In the vibration at 122 cm⁻¹, with the largest move of an atom taken as 0.1 Å, the first-order changes of length include +0.06 Å for Tm–Te (3.04 Å long).", "With a least direct gap of only 1.73 eV in r²SCAN+rVV10, the Raman strengths are rough, and in our test a gap of 1.2 eV gave ZnO the wrong strongest line. They grow fast as a gap narrows, so any error in the gap shows in them, and a laser of 2.33 eV that is near the real gap, or above it, gives other strengths, by resonance.", "A separate calculation of its harmonic spectrum, by frozen waves, found no imaginary mode at its own wavevectors.", "The remaining notes are on the crystal's structure and ground state.", "The ground state's band edges weren't searched for again with spin–orbit coupling, so its gap with that may be too wide."]}, "run_times": {"this_property": ["Our DFT code, r²SCAN+rVV10 finite-difference Γ-point phonons with their ground state (4 atoms, 108 k-points): 51 s on 16 vCPUs (AMD EPYC).", "Our DFT code, r²SCAN DFPT permittivity and Born charges with their ground state (4 atoms, 108 k-points, 864-point k-mesh for the field's response in a reduced basis, 1,176-point k-mesh for the sum of the electric susceptibility): 1.9 min on 4 vCPUs (AMD EPYC).", "Our DFT code, r²SCAN DFPT Raman tensors and χ⁽²⁾ with their ground state (4 atoms, 81 k-points, 864-point non-uniform k-mesh for the field's response in a reduced basis): 34 min on 16 vCPUs (Intel Xeon).", "Together these used 9.5 vCPU-hours."]}}